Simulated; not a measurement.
{"formula": "Sc2Co3Ir", "space_group": "P6_3/mmc", "property": "magnetocrystalline anisotropy and orbital moments", "method": {"name": "r²SCAN with spin–orbit coupling, in the projected form, by second variation, summed by tetrahedra, without the spins' canting", "program": "dft", "known_error": "On 20 ferromagnetic metals in our tests, given their measured structures and orders, it had the measured easy direction for 16 and the anisotropy constant within a factor of two for 10, but another order can reverse its sign. r²SCAN has no unique form for spins that can tilt. On 60 random magnets with small cells, in the DFT code but with smearing, older PAW data and coarser k-meshes, the spin–orbit part in its multicollinear form, which we trust less, differed from the projected form's by a median of 21%, and had the other sign for 6."}, "notes": ["The anisotropy is for 0 K, and includes the dipolar energy. We haven't tested the orbital moments against measurements.", "The remaining notes are on the crystal's structure and ground state.", "r²SCAN puts the magnetic metals Cr, Fe and Co too low in energy beside many of their compounds, so one that has been made can seem unstable, most of all where that element is among its competing phases.", "r²SCAN can give a metal moments that are too large, or that the real one lacks, and can choose the wrong order."], "caution": "Some of these results are doubtful; see the notes after them.", "values": {"anisotropy_constant_MJ_per_m3": -0.53, "anisotropy_energy_meV_per_magnetic_atom": -0.095, "easy_plane_at_right_angles_to": "c", "direction_is_clear_of_the_k_point_error": true, "orbital_moments_μB": {"spins along c": {"Sc": -0.009, "Co": 0.079}, "spins along a": {"Sc": -0.006, "Co": 0.064}}}, "structure": {"cell": {"a": 4.823, "c": 8.557}, "sites": [["Sc", "4f", "1/3", "2/3", 0.0707], ["Co", "6h", 0.8291, 0.6582, 0.25], ["Ir", "2a", 0, 0, 0]], "relaxed_in": "r²SCAN", "starting_structure": "a calculated one from the Alexandria database"}, "ground_state": {"method": "r²SCAN", "program": "dft", "energy_above_hull_meV_per_atom": 26, "magnetic_order": "antiferromagnetic"}, "notes_on_the_results": {"notes": ["In the calculated order, spins are parallel out to 4.18 Å, and opposed in all of the Co–Co pairs at 4.51 Å and in none at 4.82 Å. The real crystal's pattern can be another.", "Spin–orbit coupling is added to the collinear state by second variation. In r²SCAN the spin moments within atomic spheres are Sc ±0.17, Co ±1.61 μB.", "The spins lie in the plane at right angles to c. Along c they cost 0.095 meV per magnetic atom more, so K = −0.53 MJ/m³, to within about 0.20 from the k-points and how they are summed.", "In meV per magnetic atom, the energy along a less that along c is made of +0.017 from spin–orbit coupling in second variation with smearing, −0.070 from removing the smearing and −0.041 from the dipolar fields between the atoms (without a sample's shape). Half the change in each element's spin–orbit energy is Sc +0.003, Co +0.285, Ir −0.251. That splits what two elements cause together equally between them, and would add up to the first part if second order were exact. The shares leave out what removing the smearing adds, so they are at best a rough guide to which element causes the anisotropy.", "Orbital moments are means over a site's atoms, projected on orthogonalised (Löwdin) atomic orbitals, in second variation, and positive where parallel to the atom's spin.", "The elements' parts nearly cancel, so second variation may be far off a self-consistent result.", "The dipolar part is summed over the spin density of the run without spin–orbit coupling. It leaves out each atom's field on itself, taking an atom to be all the points that lie nearest to it. With touching spheres as the atoms, it would be −0.040 meV per magnetic atom, in place of −0.041.", "In its projected form, r²SCAN sees the spin density only along the direction that is being tested, so a tilt of the spins away from that direction has no exchange field. Symmetry lets the spins cant when they lie along some of these directions. The projected form leaves out the energy of that canting, which can exceed the whole anisotropy, and reverse its sign.", "By the DFT code's own check, second variation's spin–orbit part may be off even in sign, through terms of higher order in the coupling or too coarse a k-mesh.", "The finest k-mesh has 8,640 points. The directions' energies are summed on it by tetrahedra, which have no smearing but converge more slowly with the k-mesh. The density, the spin and orbital moments and the elements' shares have a Gaussian smearing of 0.1 eV. The PAW data and the cutoff, of 627 eV, are the defaults of the DFT code."]}, "run_times": {"this_property": ["r²SCAN single point (12 atoms, 320 k-points, spin-polarised): 87 s on 4 vCPUs (Intel Xeon).", "NumPy and SciPy, dipolar sum over the spin density: 12 s on 4 vCPUs (Intel Xeon).", "r²SCAN single point with force-theorem magnetic anisotropy, continued from the converged state, 2 runs (12 atoms, 320 k-points, spin-polarised): 14 min (2,560-point k-mesh for the non-self-consistent bands) and 32 min (8,640-point k-mesh for the non-self-consistent bands) on 4 vCPUs (Intel Xeon).", "Together these used 3.2 vCPU-hours."]}}